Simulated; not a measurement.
{"formula": "GaIrS3", "space_group": "P2_1/m", "property": "one free layer's structure and bands, and the energy to peel it off the crystal", "method": {"name": "r²SCAN+rVV10, with HSE06 for the gap that is marked so", "program": "dft", "known_error": "In our tests its exfoliation energies lay within the wide scatter of measurements for three crystals and 35% under the one measurement for a fourth, the gaps of 11 monolayers were on average a fifth narrower than tunnelling spectra give on a substrate (which itself narrows them), and the ionisation energies of three dichalcogenides were within 0.15 eV of the usual values on a substrate, so that with the narrow gaps their affinities came out 0.4 to 0.6 eV too large, while wide-gap BN's ionisation energy was 1.5 eV too small. Those tests were all without HSE06."}, "notes": ["X lies along the layer's a, and Y along its b.", "The layer's other figures leave out spin–orbit coupling.", "The shortest contact between the crystal's layers is S–S.", "The layer was relaxed with about 14 Å of vacuum between its images, keeping its symmetry, and wasn't tested for distortions or unstable vibrations. Its cell is converged to about 0.3% by its stress, with any steps made between relaxations in fixed cells.", "The space group and the ground state are the bulk crystal's, as are the sizes of the errors in the later notes, though their warnings about the method hold for the layer too.", "The remaining notes are on the crystal's structure and ground state.", "The gap in r²SCAN+rVV10 is typically 20 to 30% too narrow, by our tests."], "caution": "Some of these results are doubtful; see the notes after them.", "structure": {"free_layer": {"layer_group_in_its_standard_setting": "p2_1/m11", "cell": {"a": 3.605, "b": 6.065, "gamma": 90.0}, "columns": ["element", "x", "y", "height_Å"], "atoms": [["Ga", 0.25, 0.0352, -2.323], ["Ga", 0.75, 0.9648, 2.323], ["Ir", 0.75, 0.4952, -1.555], ["Ir", 0.25, 0.5048, 1.555], ["S", 0.75, 0.2185, -3.221], ["S", 0.25, 0.6738, -2.668], ["S", 0.25, 0.3037, -0.513], ["S", 0.75, 0.6963, 0.513], ["S", 0.75, 0.3262, 2.668], ["S", 0.25, 0.7814, 3.221]], "relaxed_in": "r²SCAN+rVV10"}, "bulk_crystal": {"cell": {"a": 6.079, "b": 3.608, "c": 9.215, "beta": 97.86}, "sites": [["Ga", "2e", 0.0214, 0.25, 0.2552], ["Ir", "2e", 0.4586, 0.25, 0.8302], ["S", "2e", 0.146, 0.25, 0.6498], ["S", "2e", 0.3902, 0.25, 0.2928], ["S", "2e", 0.7091, 0.25, 0.0559]], "relaxed_in": "r²SCAN+rVV10", "starting_structure": "a calculated one from the Alexandria database"}}, "values": {"exfoliation_energy_meV_per_Å2": 18.7, "exfoliation_energy_meV_per_atom": 41, "layer_band_gap_eV": 1.31, "layer_gap_is_direct": false, "layer_least_direct_gap_eV": 1.5, "layer_valence_top_at": "Y", "layer_conduction_bottom_at": "Γ", "layer_band_gap_hse06_eV": 2.11, "layer_band_gap_with_spin_orbit_eV": 1.3, "layer_ionisation_energy_eV": 5.75, "layer_electron_affinity_eV": 4.44, "layer_magnetic_order": "none", "layer_thickness_between_outermost_nuclei_Å": 6.44, "layer_strain_when_freed_percent": {"least": -0.2, "greatest": -0.1}, "layer_spacing_in_the_crystal_Å": 9.13, "shortest_contact_between_layers_Å": 3.56}, "ground_state": {"method": "r²SCAN+rVV10", "program": "dft", "energy_above_hull_meV_per_atom": 90, "magnetic_order": "none"}, "notes_on_the_results": {"notes": ["Where the edges lie is less sure than the gap, since other valleys may come close.", "In HSE06, by the DFT code, at the same positions and without spin–orbit coupling, the layer's gap is 2.11 eV, indirect by 0.23 eV. The crystal's gap in HSE06 is 1.93 eV.", "In the DFT code's r²SCAN+rVV10, the layer's gap is 1.30 eV with spin–orbit coupling and 1.31 eV without."]}, "run_times": {"this_property": ["r²SCAN+rVV10 single point, 14 runs (10 atoms): from 10 s to 16 s (both of those: 84 k-points) on 4 vCPUs (AMD EPYC), summing to 2.9 min.", "r²SCAN+rVV10 relaxation in a fixed cell, 4 runs (10 atoms, 28 k-points, cell with vacuum): from 9 s to 10 s (both of those: 5 steps) on 16 vCPUs (AMD EPYC), summing to 37 s.", "r²SCAN+rVV10 single point with band energies, 2 runs (10 atoms, bands at 59 k-points, cell with vacuum): 11 s (24 k-points) and 19 s (28 k-points) on 16 vCPUs (AMD EPYC).", "r²SCAN+rVV10 single point with band energies, 2 runs (10 atoms, bands at 20 k-points, cell with vacuum): 14 s (28 k-points) and 17 s (24 k-points) on 4 vCPUs (AMD EPYC).", "HSE06 single point with band energies (10 atoms, 42 k-points, bands at 3 k-points): 32 s on 32 vCPUs (AMD EPYC).", "HSE06 single point with band energies (10 atoms, 80 k-points, bands at 5 k-points): 40 s on 16 vCPUs (AMD EPYC).", "r²SCAN+rVV10+SOC single point with band energies (10 atoms, 18 k-points, bands at 14 k-points, cell with vacuum): 15 s on 16 vCPUs (AMD EPYC).", "Together these used 63 vCPU-minutes."]}}